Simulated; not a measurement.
{"title": "HF replacing OH on (*N)₂(*NH)Si(OH), on β-Si₃N₄(0001) with 6.0 OH and 6.0 NH per nm²", "sort": "exchange of an end group", "process": "chemical etching, by neutral molecules or atoms in a vacuum, with no ions, light or solvent", "equation": "(*N)₂(*NH)Si(OH) + HF(g) → (*N)₂(*NH)SiF + H₂O(g)", "notation": "A star marks an atom that is bound to the rest of the solid, a dot a dangling bond, and (g) one molecule or atom in the gas.", "surface": "β-Si₃N₄(0001) with 6.0 OH and 6.0 NH per nm².", "molecules": ["HF, hydrogen fluoride"], "series": [{"series": "A molecule breaks one of a surface atom's bonds (the proton's relay: none; the surface: β-Si₃N₄(0001) with 6.0 OH and 6.0 NH per nm²; the site: 1; the bond: to OH; the atom's end groups: (OH); the atom's bonds to the solid: 3)", "what_changes": "the etchant", "here": "HF"}, {"series": "A molecule breaks one of a surface atom's bonds (the etchant: HF; the surface: β-Si₃N₄(0001) with 6.0 OH and 6.0 NH per nm²; the site: 1; the bond: to OH; the atom's end groups: (OH); the atom's bonds to the solid: 3)", "what_changes": "the proton's relay", "here": "none"}, {"series": "A molecule breaks one of a surface atom's bonds (the etchant: HF; the proton's relay: none; the atom's end groups: (OH); the atom's bonds to the solid: 3; the kind of bond: an end group's)", "what_changes": "the surface and its site", "here": "β-Si₃N₄(0001) with 6.0 OH and 6.0 NH per nm²; site 1; (*N)₂(*NH)Si(OH); bond to OH"}], "method": {"slab": "The slab was cut from the bulk crystal, with five atomic planes. Its lowest layers are held at the bulk's places, and their cut bonds are capped with H. Its top was annealed with the learned potential PET-MAD-S 1.6, and r²SCAN+rVV10 then chose among several forms. For this record DFT relaxed all but the 60 held atoms of the slab's 150 (Si₄₅N₆₀H₃₆O₉), in a periodic cell of 13.16 by 13.16 Å at 120° (1.50 nm²) that is 25 Å high. The cell's sides and the held atoms' places were set beforehand, with our DFT code, another plane-wave PAW code.", "dft": "Plane-wave PAW DFT in VASP 6.6.1, with a cutoff of 500 eV, the Γ point alone, Gaussian smearing of 0.01 eV and a dipole correction. Each gas is one molecule in a box, at the same cutoff. The PAW datasets are VASP's F_GW_new, H_GW, N_GW_new, O_GW_new and Si, whose projectors are applied in real space on slabs. Structures were converged on r²SCAN+rVV10's own forces, to 0.03 eV/Å unless a doubt says otherwise, by our optimiser, in which a learned potential only chooses the next point. Each energy is then a single point from a fresh start, with its total moment held at a whole number. Where a closed shell on a slab had orbitals that polarise easily, or a narrow gap, a start with opposed moments was tried too, and a triplet if that won, if the gap was narrow or, in r²SCAN+rVV10, if one atom had filled and empty levels close together. A molecule with a small gap was tried at other total moments. Other methods began from r²SCAN+rVV10's moments, and on a slab kept an open shell's total. The lowest state is given, and that search can miss a lower one. The values in HSE06-D3(BJ), rev-vdW-DF2 and RPBE are such single points on r²SCAN+rVV10's structures, and not those methods' own minima or saddles. RPBE has no dispersion term, so can put a state that dispersion binds, as it does a large adsorbed molecule, far too high. Short launches in RPBE start each run, seed its spins, and print the charges of r²SCAN+rVV10's orbitals, which they then hold still. Their energies and forces, of which VASP can warn, aren't used. HSE06's exact exchange is on VASP's coarser grid (PRECFOCK = Fast), which by an estimate puts about 1% of such cases off by 0.02 to 0.05 eV, or over 10% of a small value.", "search": "Paths were searched with the potential PET-MAD (PET-MAD-S 1.6, learned from r²SCAN without spin), with D3(BJ) added. From 1 choice of reacting atoms it relaxed 286 poses with the bonds half made, tried to climb from 5 of them to saddles, and drove the bonds from 30 other starts, and found 9 paths, repeats included. 2 of the lowest paths were then tried in DFT. A path, or another reaction altogether, may exist. Beside those counts, a second search from 22 new starts, with another learned potential, offered DFT one further path. The lowest product was also sought by a second search, from new starts.", "zero_point_terms": "They are harmonic, from the vibrations of 9 atoms at and around the reacting bonds, with all the others held. DFT's are from central differences of 0.03 Å, which soften the turning of an X–H, so that a free H₂'s or HF's reads up to about 200i cm⁻¹. "}, "known_errors": ["Where 17 saddles from the same search were set against experiments, mostly for small molecules on silicon and metals, r²SCAN+rVV10's energy from the gas was off by 0.38 eV on average (70% of their mean size), and too low in 16. Against seven measured activation energies of eliminations from silanes, halodisilanes and germanes in the gas, r²SCAN+rVV10 with zero-point terms was off by 0.18 eV on average (8%), and missed our mark on the changes between like reactions (0.28 eV off, or about 100% of their mean size). On those molecules ωB97M-V (7%) and CCSD(T) (5%) met our marks. The highest step of one atom's removal didn't predict the measured activation energies of eight whole etches of Si and SiO₂, and missed our mark. Three of those, all by halogens or their atoms, had a stage for which no path to a stable product was found, and the other five were off by 0.8 eV on average (about 80%). These checks, and any counts of repeated searches, are from calculations in our DFT code, another code. The quickest 26 of 28 steps that were searched afresh in both codes had the same sort of outcome, though in one a search found only a part of the path. Their r²SCAN+rVV10 barriers and other energies differed by a mean 0.018 eV (under 2%), and by at most 0.05 eV but for two reaction energies (0.13 and 0.28 eV), whose searches probably found different products. The other 2 weren't compared.", "In a random 44 steps with a whole barrier, a harder search from another seed moved that by a mean 0.04 eV (3%), and lowered no highest saddle by over 0.05 eV, but in two it found only a barrier 0.3 or 0.5 eV (5 or 48%) higher. Of eight with a partial or stray path, it lowered one by 1.05 eV (75% of those barriers' mean). Of 11 with no barrier, it gave a saddle in one. ", "Energies are electronic ones, extrapolated to no smearing, with no zero-point, thermal or entropy terms and no spin–orbit coupling. They hold for this slab and coverage, and the slab's size wasn't varied for this case."], "reacting_bonds": {"mechanism_searched": "The reacting Si atom gains F, and the O atom from which it parts gains H.", "where_the_product's_search_began": "directly", "bonds_to_form": ["Si85–F151", "O133–H152"], "bonds_to_break": ["F151–H152", "Si85–O133"]}, "outcome": "No path for this step was found, so the barrier is unknown. The search ended thus: “It reacted in another way first.” The product is the lowest that a separate search with the potential found, relaxed by DFT.", "values": [{"quantity": "barrier", "definition": "No path was found.", "eV": null}, {"quantity": "adsorption energy", "definition": "The energy of the adsorbed complex less that of the reactants apart. It's negative where the gas binds, before it reacts. Only places near the reacting sites were searched.", "eV": {"r²SCAN+rVV10": -0.59, "HSE06-D3(BJ)": -0.52, "rev-vdW-DF2": -0.54, "RPBE": -0.26}, "agreement": "The slab's 3 methods with dispersion agree on the sign, and span 0.07 eV, or 12% of r²SCAN+rVV10's value. RPBE, without dispersion, has the same sign as r²SCAN+rVV10.", "zero_point_term_to_add_eV": {"r²SCAN+rVV10": 0.08}}, {"quantity": "reaction energy", "definition": "The energy of the products apart less that of the reactants apart. It's negative where the step releases energy.", "eV": {"r²SCAN+rVV10": -0.32, "HSE06-D3(BJ)": -0.26, "rev-vdW-DF2": -0.28, "RPBE": -0.41}, "agreement": "The slab's 3 methods with dispersion agree on the sign, and span 0.06 eV, or 19% of r²SCAN+rVV10's value. RPBE, without dispersion, has the same sign as r²SCAN+rVV10.", "zero_point_term_to_add_eV": {"r²SCAN+rVV10": 0.0}}], "states": {"about": "All of these are r²SCAN+rVV10's, unless a key names another method. An atom's number is its place in the cell, and a bonded neighbour is any atom within about 1.3 times the sum of the covalent radii, which at a saddle can be a mere contact. Energies count from the surface before the step, with any arriving gas far away. Stiff vibrations are the harmonic ones above 1300 cm⁻¹, of the atoms around the reacting bonds alone. A slab's gap and edges are those of the whole thin slab at its k-points, surface states and underside included, so they aren't the material's own. Where a molecule has no bound empty level, its LUMO is a state of its box. The dipole is the whole cell's, and is positive where its positive end is on top. Bader's charges are from VASP's smooth valence density, in basins that critic2 found, and in tests lay up to 0.23 e from those of our DFT code (about 6% of Si's, and 10% of H's). ", "in_order": [{"state": "the surface before the step", "is": "a minimum", "lengths_Å": {"Si85–O133": 1.63}, "stiff_vibrations_per_cm": [3405, 3608], "bonded_neighbours_Å": {"Si85": "O133 1.63, N99 1.72, N94 1.72, N79 1.74", "O133": "H136 0.97, Si85 1.63"}, "bader_charges_e": {"Si85": 3.13, "O133": -1.49}, "gap_eV": {"r²SCAN+rVV10": 4.63, "HSE06-D3(BJ)": 5.02}, "band_edges_from_the_vacuum_eV": {"r²SCAN+rVV10": {"highest_filled": -6.62, "lowest_empty": -1.99}, "HSE06-D3(BJ)": {"highest_filled": -7.26, "lowest_empty": -2.24}}, "dipole_e_Å": -1.22}, {"state": "the arriving gas", "is": "a molecule of HF", "lengths_Å": {"F151–H152": 0.92}, "stiff_vibrations_per_cm": [4055], "bonded_neighbours_Å": {"F151": "H152 0.92", "H152": "F151 0.92"}, "bader_charges_e": {"F151": -0.77, "H152": 0.77}, "homo_lumo_gap_eV": {"r²SCAN+rVV10": 9.72, "HSE06-D3(BJ)": 10.73}}, {"state": "the adsorbed complex", "is": "a minimum off the path, the lowest that was found with the gas whole, which may lie at another site", "energy_eV": -0.59, "lengths_Å": {"F151–H152": 0.97, "H152–O133": 1.57, "F151–H143": 1.7}, "stiff_vibrations_per_cm": [3067, 3179, 3489], "bonded_neighbours_Å": {"O133": "H136 1.00, Si85 1.66", "H143": "O140 0.98", "F151": "H152 0.97", "H152": "F151 0.97"}, "bader_charges_e": {"O133": -1.48, "H143": 0.71, "F151": -0.81, "H152": 0.78, "sum over the atoms from the gas": -0.04}, "gap_eV": {"r²SCAN+rVV10": 4.64, "HSE06-D3(BJ)": 5.0}, "dipole_e_Å": -1.3}, {"state": "the surface after the step", "is": "a minimum", "lengths_Å": {"Si85–F151": 1.6}, "stiff_vibrations_per_cm": [3399], "bonded_neighbours_Å": {"Si85": "F151 1.60, N99 1.71, N94 1.71, N79 1.72", "F151": "Si85 1.60"}, "bader_charges_e": {"Si85": 3.15, "F151": -0.86}, "gap_eV": {"r²SCAN+rVV10": 4.62, "HSE06-D3(BJ)": 4.99}, "band_edges_from_the_vacuum_eV": {"r²SCAN+rVV10": {"highest_filled": -6.57, "lowest_empty": -1.95}, "HSE06-D3(BJ)": {"highest_filled": -7.23, "lowest_empty": -2.23}}, "dipole_e_Å": -1.18}, {"state": "the leaving gas", "is": "a molecule of H₂O", "lengths_Å": {"O133–H152": 0.96}, "stiff_vibrations_per_cm": [1629, 3779, 3882], "bonded_neighbours_Å": {"O133": "H136 0.96, H152 0.96", "H152": "O133 0.96"}, "bader_charges_e": {"O133": -1.23, "H152": 0.6}, "homo_lumo_gap_eV": {"r²SCAN+rVV10": 7.2, "HSE06-D3(BJ)": 7.96}}]}, "structures": {"about": "Positions in Å of the reacting groups and the atoms that hold them, with the vacuum along +z. The minima and saddles are r²SCAN+rVV10's. The slab is periodic in its plane, so two bonded atoms may be printed a cell apart.", "the surface before the step": "N79 1.94 1.38 11.55; Si85 1.54 2.22 13.01; N94 2.19 3.80 13.14; N99 -0.17 2.42 12.97; O133 2.07 1.39 14.32; H136 1.87 0.44 14.25", "the surface after the step": "N79 1.96 1.39 11.54; Si85 1.54 2.24 12.97; N94 2.19 3.81 13.14; N99 -0.16 2.41 12.98; F151 2.05 1.40 14.24"}, "notes_on_the_results": {"doubts": ["The crystal's own narrow channels run straight through the slab, to its held back. Its lowest empty level lies at its back."]}, "run_times": ["search for the step's paths with the learned potential PET-MAD and D3(BJ), 2 runs (152 atoms): 4,531 to 8,517 s each on 16 vCPUs (AMD EPYC).", "starts for a second search with the learned potential PET-MAD and D3(BJ), 2 runs (152 atoms): 333 to 441 s each on 8 vCPUs (AMD EPYC, Intel Xeon).", "searches for saddles and their ends with a learned potential, and not DFT, 2 runs (152 atoms): 63 to 65 s each on one shared H100.", "single points on a second search's paths with the learned potential PET-MAD and D3(BJ), 2 runs (152 atoms): 102 to 113 s each on 4 vCPUs (AMD EPYC, Intel Xeon).", "r²SCAN+rVV10 relaxation in VASP, with the learned potential PET-MAD choosing the steps (150 atoms): 653 s on 16 vCPUs (AMD EPYC).", "r²SCAN+rVV10 single point in VASP, after a rough start in RPBE, 16 runs (149 to 152 atoms): 295 to 1,590 s each on 32 vCPUs (AMD EPYC, Intel Xeon).", "r²SCAN+rVV10 relaxation of a molecule in VASP, with the learned potential PET-MAD choosing the steps, 2 runs (2 to 3 atoms): 68 to 112 s each on 8 vCPUs (AMD EPYC).", "r²SCAN+rVV10 single point of a molecule in VASP, after a rough start in RPBE, 2 runs (2 to 3 atoms): 89 to 94 s each on 8 vCPUs (AMD EPYC).", "r²SCAN+rVV10 search for saddles and their ends in VASP, with the learned potential PET-MAD choosing the steps, 2 runs (152 atoms): 18,947 to 22,882 s each on 32 vCPUs (AMD EPYC).", "r²SCAN+rVV10 relaxation in VASP, with the learned potential PET-MAD choosing the steps, 15 runs (149 to 152 atoms): 376 to 1,114 s each on 32 vCPUs (AMD EPYC, Intel Xeon).", "search for the lowest product with the learned potential PET-MAD and D3(BJ) (152 atoms): 362 s on 16 vCPUs (AMD EPYC).", "first guesses at the step's saddles with the learned potential PET-MAD and D3(BJ) (152 atoms): 409 s on 16 vCPUs (AMD EPYC).", "relaxations with a learned potential, and not DFT (149 atoms): 21 s on one shared H100.", "checks of the proposed structures with the learned potential PET-MAD and D3(BJ) (152 atoms): 71 s on 8 vCPUs (AMD EPYC).", "rev-vdW-DF2 single point of a molecule in VASP, after a rough start in RPBE, 2 runs (2 to 3 atoms): 30 to 34 s each on 8 vCPUs (AMD EPYC, Intel Xeon).", "RPBE single point of a molecule in VASP, after a rough start in RPBE, 2 runs (2 to 3 atoms): 18 to 20 s each on 8 vCPUs (AMD EPYC).", "HSE06-D3(BJ) single point of a molecule in VASP, after a rough start in RPBE, 2 runs (2 to 3 atoms): 27 to 30 s each on 8 vCPUs (AMD EPYC).", "rev-vdW-DF2 single point in VASP, after a rough start in RPBE, 6 runs (149 to 152 atoms): 187 to 277 s each on 16 vCPUs (AMD EPYC, Intel Xeon).", "RPBE single point in VASP, after a rough start in RPBE, 6 runs (149 to 152 atoms): 186 to 263 s each on 16 vCPUs (AMD EPYC, Intel Xeon).", "HSE06-D3(BJ) single point in VASP, after a rough start in RPBE, 6 runs (149 to 152 atoms): 425 to 844 s each on 32 vCPUs (AMD EPYC, Intel Xeon).", "r²SCAN+rVV10 force constants by finite differences in VASP, 6 runs (149 to 152 atoms): 3,188 to 6,491 s each on 32 vCPUs (AMD EPYC, Intel Xeon).", "r²SCAN+rVV10 force constants by finite differences in VASP, 2 runs (2 to 3 atoms): 263 to 374 s each on 8 vCPUs (AMD EPYC)."]}